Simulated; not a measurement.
{"formula": "Ag2ZrF8", "space_group": "P-3m1", "property": "effective masses", "method": {"name": "r²SCAN without spin–orbit coupling or phonons, as the bare bands' conductivity masses, averaged over each edge's carriers at 300 K", "program": "The DFT code and BoltzTraP2 26.3.1", "known_error": "We have no test on magnets, whose masses depend strongly on the functional."}, "notes": ["A carrier's mass is the harmonic mean over directions.", "The distance to the next band is the least at one k-point, among the states within 0.1 eV of the edge.", "The moments are held in their order, which a real crystal may have lost at 300 K. Another order, even of nearly the same energy, can halve or double a heavy mass.", "The remaining notes are on the crystal's structure and ground state.", "r²SCAN can choose the wrong magnetic order, or give one to a crystal that really has none."], "caution": "Some of these results are doubtful; see the notes after them.", "structure": {"cell": {"a": 6.789, "c": 4.148}, "sites": [["Ag", "2d", "1/3", "2/3", 0.2633], ["Zr", "1a", 0, 0, 0], ["F", "2d", "1/3", "2/3", 0.7632], ["F", "6i", 0.1456, 0.8544, 0.2547]], "relaxed_in": "r²SCAN", "starting_structure": "a calculated one from the Alexandria database"}, "values": {"electron_mass_mₑ": 1.1, "electron_masses_by_direction_mₑ": {"in the ab plane": 28, "along c": 0.37}, "electron_density_of_states_mass_mₑ": 6.5, "effective_density_of_conduction_states_at_300_K_per_cm3": 4.1e+20, "distance_to_the_next_conduction_band_of_its_spin_eV": 0.0, "hole_mass_mₑ": 0.62, "hole_masses_by_direction_mₑ": {"in the ab plane": 28, "along c": 0.21}, "hole_density_of_states_mass_mₑ": 7.9, "effective_density_of_valence_states_at_300_K_per_cm3": 5.6e+20, "distance_to_the_next_valence_band_of_its_spin_eV": 0.0}, "ground_state": {"method": "r²SCAN", "program": "dft", "energy_above_hull_meV_per_atom": 124, "magnetic_order": "antiferromagnetic"}, "notes_on_the_results": {"notes": ["The gap of these bands, 0.88 eV, is well under HSE06's, 2.78, so a light band's mass is probably too light.", "The magnetic cell is twice as large as the crystal's primitive cell. That folds the bands, so the next band can be the same one, brought from another wavevector.", "The remaining notes are on the crystal's structure and ground state.", "Without a U, the gap in r²SCAN of a compound with moments on an open d shell can be several times too narrow."]}, "run_times": {"this_property": ["r²SCAN single point with band energies, 7 runs (22 atoms, 144 k-points, spin-polarised): from 13 s (bands at 1 k-point) to 83 s (bands at 320 k-points) on 16 vCPUs (AMD EPYC), summing to 4.8 min.", "BoltzTraP2, band interpolation and Boltzmann transport (22 atoms, 16 bands, 651 irreducible k-points): 15 s on 4 vCPUs (AMD EPYC).", "Together these used 78 vCPU-minutes."]}}